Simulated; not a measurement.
{"formula": "YPd4CuAl2", "space_group": "R-3m", "property": "optical response and colour of a metal", "method": {"name": "r²SCAN", "program": "dft", "known_error": "In our tests on 21 metals, its reflectance near 633 nm missed the measured one by 4 percentage points in the median, but by 19 to 28 in copper, TiN and AuAl₂, and in an earlier test by 38 in VN."}, "notes": ["The spectrum is that of independent particles, without local fields or spin–orbit coupling. The free electrons' damping isn't calculated, but taken as 0.1 eV. The transitions between bands are smeared by 0.1 eV, and their lifetimes, which would smooth peaks and dips, are left out.", "A reflectance is a flat surface's at normal incidence, and the colour is that of its mirror reflection in daylight. They and ε are means over polarisations. The film is free-standing and has that mean ε, and the sunlight is AM1.5G. The sphere is far smaller than the wavelength, and a value for a range is a mean over photon energy.", "The lowest plasmon is taken as the first energy at which ε₁ rises through zero with an ε₂ under 2, or under 5 if that zero is sharp. The strongest peak of energy loss can lie far higher. Over 8 eV ε₁ often grazes zero, so the plasmon can be many eV wide, and another zero could have counted. Its energy hasn't been tested against measurement."], "values": {"unscreened_plasma_energy_of_free_electrons_eV": 5.46, "least_unscreened_plasma_energy_over_polarisations_eV": 4.4, "polarisation_of_plasmon_and_onset": "across c", "lowest_plasmon_eV": 12.31, "interband_onset_eV": null, "reflectance_percent": {"450 nm": 50, "550 nm": 53, "633 nm": 66, "650 nm": 68}, "permittivity_at_633_nm": {"ε1": -9.2, "ε2": 10}, "interband_ε2": {"0.5 eV": 63, "0.75 eV": 45, "1 eV": 27, "1.25 eV": 22, "1.5 eV": 17, "2 eV": 9.3, "3 eV": 7.2, "5 eV": 6.5}, "plasmonic_quality_−ε1/ε2_at_633_nm": 0.93, "colour_CIELAB": {"L*": 79, "a*": 5, "b*": 6, "C*": 8}, "sunlight_absorbed_by_an_opaque_piece_percent": 32, "daylight_through_a_10_nm_film_percent": 39, "width_of_hyperbolic_range_eV": 0.0, "absorption_of_a_small_sphere_in_water_um2_per_um3": {"400 to 700 nm": 28, "700 to 1350 nm": 3.9}, "mean_interband_ε2_from_800_to_2500_nm": 33}, "structure": {"cell": {"a": 4.279, "c": 24.623}, "sites": [["Y", "3a", 0, 0, 0], ["Pd", "6c", 0, 0, 0.1289], ["Pd", "6c", 0, 0, 0.3992], ["Cu", "3b", 0, 0, 0.5], ["Al", "6c", 0, 0, 0.2362]], "relaxed_in": "r²SCAN", "starting_structure": "a calculated one from the Alexandria database"}, "ground_state": {"method": "r²SCAN", "program": "dft", "energy_above_hull_meV_per_atom": 97, "magnetic_order": "none"}, "notes_on_the_results": {"notes": ["The free electrons' plasma energy is 5.46 eV (5.9 across c and 4.4 along c). The plasmon is given for light polarised across c, where the crystal conducts best. That polarisation's ε₁ first rises through zero at 3.62 eV, but with an ε₂ of 6.9 that is too damped to count as a plasmon. The lowest zero that is sharp, or has little loss, is the plasmon at 12.31 eV.", "For light polarised across c, the ε₂ of the transitions between bands is already over 1 at 0.3 eV, the lowest energy that is looked at, so no onset is given. A clear window, in which it stays under 1 just above the plasmon, is looked for only where the plasmon lies under 5 eV.", "At 633 nm, depending on the polarisation, it reflects 65% across c and 69% along c, a contrast of 4 points.", "The absorption of a small sphere of it in water has no strong, clear peak between 0.5 and 5 eV, but rises to 68 μm² per μm³ by 5 eV. The sphere's plasmon needs ε₁ near −3.5 and a small ε₂.", "From 5.18 eV to 7.06 eV, ε₁ is negative for one polarisation and positive for another, and that is the widest of several such stretches. But to count as hyperbolic it has to be larger in size than ε₂ in both, and no such range is 0.05 eV wide. Within that stretch it comes nearest at 5.96 eV, where ε is −0.83 + 4.2i across c and 0.79 + 4.0i along c."]}, "run_times": {"this_property": ["r²SCAN single point with independent-particle optics (8 atoms, 500 k-points, 121 bands, k·p interpolation between the k-points): 2.1 min on 4 vCPUs (Intel Xeon)."]}}